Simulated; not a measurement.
{"formula": "TlInP2Se6", "space_group": "P-1", "property": "relaxed structure and ground state", "method": {"name": "PBEsol", "program": "VASP 6.6.1", "in_general": "The crystal is relaxed with density functional theory in VASP, a plane-wave PAW code, using PBEsol, a GGA functional, with spin. DFT starts from a learned potential's guess (PET-MAD or PET-OMat) where that lies near the starting structure, and from the starting structure too where the guess goes far. A few collinear magnetic orders are tried wherever a moment survives, and the relaxation keeps the starting symmetry unless such an order lowers it. All this is at 0 K, for perfectly ordered crystals, without zero-point energy, spin–orbit coupling, a Hubbard U or long-range dispersion forces. VASP gives the energies, forces and stresses, and our own optimiser moves the atoms and the cell, with the stress corrected for the finite cutoff.", "caveats": ["Spin–orbit coupling, which is left out, may narrow this gap. In our tests on 202 insulators with thallium, pooled over methods from PBE and r²SCAN to hybrids and G₀W₀, it took 0.15 eV off the gap in the median, and up to 1.0."]}, "values": {"volume_Å3_per_atom": 26.23, "density_g_per_cm3": 5.41, "formation_energy_eV_per_atom": -0.259, "band_gap_eV": 1.34, "least_direct_gap_eV": 1.46, "magnetic_order": "none"}, "structure": {"cell": {"a": 6.433, "b": 7.583, "c": 12.056, "alpha": 100.69, "beta": 93.68, "gamma": 113.3}, "sites": [["Tl", "2i", 0.1728, 0.3216, 0.04], ["In", "2i", 0.2903, 0.062, 0.5939], ["P", "2i", 0.0701, 0.659, 0.2945], ["P", "2i", 0.2024, 0.9519, 0.2446], ["Se", "2i", 0.06, 0.2852, 0.539], ["Se", "2i", 0.0976, 0.9801, 0.782], ["Se", "2i", 0.2017, 0.5548, 0.8363], ["Se", "2i", 0.3399, 0.9168, 0.0877], ["Se", "2i", 0.3623, 0.5803, 0.3148], ["Se", "2i", 0.4678, 0.1642, 0.3924]], "relaxed_in": "PBEsol", "starting_structure": "a measured one from the Crystallography Open Database", "before_relaxation": {"space_group": "P-1", "cell": {"a": 6.431, "b": 7.5, "c": 12.124, "alpha": 100.55, "beta": 93.74, "gamma": 113.45}, "sites": [["Tl", "2i", 0.1888, 0.3281, 0.0387], ["In", "2i", 0.2938, 0.0696, 0.5937], ["P", "2i", 0.066, 0.6531, 0.2967], ["P", "2i", 0.1999, 0.946, 0.2467], ["Se", "2i", 0.0563, 0.285, 0.5373], ["Se", "2i", 0.0946, 0.9807, 0.7765], ["Se", "2i", 0.2043, 0.5604, 0.8306], ["Se", "2i", 0.329, 0.9095, 0.0897], ["Se", "2i", 0.3573, 0.5744, 0.3171], ["Se", "2i", 0.4689, 0.1586, 0.39]]}}, "measured": ["Measured at 175 K: a = 6.431 Å, b = 7.500 Å, c = 12.124 Å, α = 100.55°, β = 93.74° and γ = 113.45° (McGuire et al., Chemistry of Materials, 2005; COD 4000513). The relaxed volume is 0.7% larger. In the measured cell, the relaxed fractional coordinates put every atom within 0.10 Å of its measured place."], "notes_on_the_results": {"notes": ["Relaxed TlInP₂Se₆: space group P-1, 20 atoms in the primitive cell, 26.23 Å³ per atom, 5.41 g/cm³", "Neighbours: Tl has 7 Se at 3.18 to 3.75 Å [1 more Se at 3.88 Å]. In has 6 Se at 2.71 to 2.86 Å [InSe₆ octahedron, angles 78 to 100°]. P1 and P2 have 3 Se at 2.15 to 2.26 Å and 1 P at 2.25 Å. Se1 and Se6 have 1 P at 2.25 to 2.26 Å and 2 In at 2.75 to 2.86 Å. Se2 has 1 P at 2.21 Å, 1 In at 2.71 Å (P–Se–In 101°) and 2 Tl at 3.47 and 3.53 Å. Se3 has 1 P at 2.15 Å and 2 Tl at 3.26 Å. Se4 has 1 P at 2.16 Å and 2 Tl at 3.18 and 3.75 Å. Se5 has 1 P at 2.20 Å, 1 In at 2.71 Å (P–Se–In 102°) and 1 Tl at 3.39 Å. The shortest Tl–P distance is 3.77 Å and In–In 3.91 Å.", "DFT ends in this structure both from the starting structure and from a learned potential's guess.", "Formation energy: −0.259 eV per atom, from hcp Tl (space group P6_3/mmc), tetragonal In (space group I4/mmm), black P (space group Cmce; measured enthalpies usually start from red P or else from white P, which lies higher) and trigonal Se (space group P3_121).", "Magnetism: no moments survive from a start with parallel spins.", "Band gap (PBEsol): 1.34 eV, indirect, from a point near k = (0.43, −0.45, 0.55) to a point near k = (0.01, −0.09, 0.41). The least direct gap is 1.46 eV, at a point near k = (0.02, −0.07, 0.44). Spin–orbit coupling, which is left out, may narrow this gap. In our tests on 202 insulators with thallium, pooled over methods from PBE and r²SCAN to hybrids and G₀W₀, it took 0.15 eV off the gap in the median, and up to 1.0. Here k is in the reciprocal axes of the conventional cell."]}, "run_times": {"this_calculation": ["VASP, PBEsol single point, 2 runs (20 atoms, 12 k-points, spin-polarised, light settings): 96 s to 4.2 min each on 32 vCPUs (AMD EPYC).", "The learned potential PET-OMat, finite-difference Hessian to precondition DFT's relaxation, 4 runs (20 atoms): 13 to 15 s each on 4 vCPUs (AMD EPYC), summing to 56 s.", "VASP, PBEsol relaxation, 4 runs (20 atoms): from 2.2 min (12 k-points, 5 steps) to 5.7 min (40 k-points, 3 steps) on 32 vCPUs, summing to 15 min.", "VASP, PBEsol single point with band energies (20 atoms, 18 k-points, bands at 290 k-points): 19 min on 32 vCPUs (AMD EPYC).", "Together these used 21 vCPU-hours."]}}